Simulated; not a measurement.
{"formula": "Co3Al2Si3O12", "space_group": "Ia-3d", "property": "relaxed structure and ground state", "method": {"name": "r²SCAN+U (U = 2.3 eV on Co)", "program": "dft", "in_general": "The crystal is relaxed with density functional theory in a plane-wave PAW code, using r²SCAN+U, with spin. That is r²SCAN, a meta-GGA functional, with Dudarev's U of 1.4 eV on Ti, 1 eV on V, 1 eV on Cr, 1.7 eV on Mn, 2.5 eV on Fe, 2.3 eV on Co, 2.4 eV on Ni, 2.7 eV on Mo and 3 eV on W. DFT starts from a learned potential's guess (PET-MAD or PET-OMat) where that lies near the starting structure, and from the starting structure too where the guess goes far. A few collinear magnetic orders are tried wherever a moment survives, and the relaxation keeps the starting symmetry unless such an order, or an order of the orbitals, lowers it. All this is at 0 K, for perfectly ordered crystals, without zero-point energy, spin–orbit coupling or long-range dispersion forces. Each U acts on the metal's d orbitals, made orthogonal to its neighbours' orbitals. Shinagawa et al. fitted the values to oxides' enthalpies and cathodes' voltages (2026, arXiv:2611.35542), and we refitted V's and Fe's to measured enthalpies, since theirs act on other orbitals and are too strong on these. With a U the d electrons can settle in several states. So where a magnetic ion's electrons have a choice of orbitals, or a magnet has little or no gap, the DFT code searches for the lowest state within the cell. Where its orbitals have less symmetry than the crystal, the atoms are free to follow. Bonding puts some charge into orbitals that are formally empty, most often under 0.4 of an electron for each orbital and spin, but up to about 0.75 in those that point at the anions around trivalent or tetravalent Mn or Ni. So a d shell's printed occupations add up to more than its ion's count, by about 0.3 for a divalent ion in an oxide, 1 for a trivalent one, 2 for a tetravalent one, and 2 to 4.5 where it is formally empty.", "caveats": ["The reference energies of O₂, F₂, Cl₂ and each metal with a U, and most values of U, were fitted to measured formation enthalpies, which may have included this crystal's."]}, "caution": "Some of these results are doubtful; see the notes after them.", "values": {"volume_Å3_per_atom": 9.4, "density_g_per_cm3": 4.48, "formation_energy_eV_per_atom": -2.641, "band_gap_eV": 3.85, "least_direct_gap_eV": 3.85, "magnetic_order": "antiferromagnetic", "net_spin_moment_μB_per_formula_unit": 0.0, "largest_atomic_spin_moment_μB": 2.68}, "structure": {"cell": {"a": 11.456}, "sites": [["Co", "24c", 0.125, 0, 0.25], ["Al", "16a", 0, 0, 0], ["Si", "24d", 0.375, 0, 0.25], ["O", "96h", 0.0339, 0.0514, 0.6528]], "relaxed_in": "r²SCAN+U (U = 2.3 eV on Co)", "starting_structure": "a measured one from the Crystallography Open Database", "before_relaxation": {"space_group": "Ia-3d", "cell": {"a": 11.46}, "sites": [["Co", "24c", 0.125, 0, 0.25], ["Al", "16a", 0, 0, 0], ["Si", "24d", 0.375, 0, 0.25], ["O", "96h", 0.0336, 0.0512, 0.6529]]}}, "measured": ["Measured at an unlisted temperature: a = 11.460 Å (Ross et al., American Mineralogist 81, 61, 1996; COD 9001715). The relaxed volume is 0.1% smaller. In the measured cell, the relaxed fractional coordinates put every atom within 0.01 Å of its measured place."], "notes_on_the_results": {"notes": ["Relaxed Co₃Al₂Si₃O₁₂: space group Ia-3d, 80 atoms in the primitive cell, 9.40 Å³ per atom, 4.48 g/cm³", "Neighbours: Co has 8 O (4 at 2.21 and 4 at 2.33 Å). Al has 6 O at 1.89 Å [AlO₆ octahedron]. Si has 4 O at 1.64 Å [SiO₄ tetrahedron, angles 101 to 114°]. O has 1 Si at 1.64 Å, 1 Al at 1.89 Å (Si–O–Al 131°) and 2 Co at 2.21 and 2.33 Å. The shortest Co–Si distance is 2.86 Å, Co–Al 3.20 Å, Al–Si 3.20 Å, Co–Co 3.51 Å and Si–Si 3.51 Å.", "Formation energy: −2.641 eV per atom, from Co's fitted energy, fcc Al (space group Fm-3m), Si (space group Fd-3m) and O₂'s fitted energy.", "Magnetism: antiferromagnetic, with no net moment. Spins are parallel out to 3.51 Å, and opposed in all of the Co–Co pairs at 5.36 Å and in all at 5.73 Å. The moments within atomic spheres, whose radii are about 0.4 of each atom's shortest bond and so grow with it, are Co ±2.68, O ±0.04 μB.", "This is the lowest state found from 22 collinear starts. On the structure relaxed from parallel spins, rougher runs with fewer k-points give the states these energies in meV per Co, by the share of Co–Co pairs that are opposed: this order (none at 3.51 Å, all at 5.36 Å and half at 6.40 Å), −1.4; half at 3.51 Å, half at 5.36 Å and all at 6.40 Å, −0.1; 1/3 at 3.51 Å, 2/3 at 5.36 Å and half at 6.40 Å, −0.1; 1/4 at 3.51 Å, half at 5.36 Å and half at 6.40 Å, −0.1; parallel, 0. With the full k-points, and relaxed only where that promised a gain, this state lies 1.4 meV per Co below parallel spins. Relaxing this order promised next to no gain, so its structure is the one to which the parallel start relaxed. The list leaves out further states, from +0.3 up.", "Occupations of the d shells' natural orbitals, out of 1 for each spin, with U = 2.3 eV on Co: Co, majority 1.00 × 5 and minority 1.00 × 2, 0.10, 0.08, 0.06.", "These electrons may settle in several states, and this is the lowest that a search found in this cell.", "Band gap (r²SCAN+U): 3.85 eV, direct, at H. The conduction bands are as low at N, to within 0.01 eV."]}, "run_times": {"this_calculation": ["The learned potential PET-OMat, first guess at the structure, which DFT may not use (80 atoms): 12 s on 4 vCPUs (Intel Xeon).", "r²SCAN+U single point, 25 runs (spin-polarised): from 11 s (80 atoms, 2×2×2 k-mesh, light settings) to 67 s (80 atoms, 4×4×4 k-mesh) on 16 vCPUs, summing to 8.6 min.", "r²SCAN+U single point, 5 runs (80 atoms, 2×2×2 k-mesh, light settings): from 14 s to 27 s (spin-polarised) on 4 vCPUs (AMD EPYC), summing to 2.0 min.", "r²SCAN+U search for the lowest filling of the orbitals (80 atoms, 2×2×2 k-mesh, spin-polarised, light settings): 94 s on 16 vCPUs (AMD EPYC).", "r²SCAN+U search for the lowest filling of the orbitals (80 atoms, 2×2×2 k-mesh, spin-polarised, light settings): 45 s on 4 vCPUs (AMD EPYC).", "r²SCAN+U relaxation (80 atoms, 3×3×3 k-mesh, spin-polarised, 6 steps): 30 s on 16 vCPUs (Intel Xeon).", "r²SCAN+U single point with band energies, 3 runs (80 atoms, 4×4×4 k-mesh, spin-polarised): from 80 s (bands at 16 k-points) to 97 s (bands at 23 k-points) on 16 vCPUs (AMD EPYC), summing to 4.4 min.", "Together these used 4.2 vCPU-hours."]}}